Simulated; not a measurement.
{"formula": "SrPtOsO6", "space_group": "P312", "property": "band gap", "method": {"name": "HSE06, without phonons or spin–orbit coupling", "program": "dft", "known_error": "In our one test on a magnet of a 4d or 5d metal HSE06's gap was about 2 eV wider than the measured one, and in 44 magnetic insulators of 3d metals it missed by 0.7 eV on average."}, "notes": ["The least direct gap is taken within one spin.", "HSE06 with spin–orbit coupling isn't set up here for magnets.", "Spin–orbit coupling, which is left out, may change this gap.", "The remaining notes are on the crystal's structure and ground state.", "The ground state's two gaps alone don't show whether spin–orbit coupling has inverted the bands.", "The magnetic orders were compared without spin–orbit coupling, which is strong on Os, and can change which is lowest.", "r²SCAN can choose the wrong magnetic order, or give one to a crystal that really has none."], "caution": "Some of these results are doubtful; see the notes after them.", "structure": {"cell": {"a": 5.267, "c": 5.267}, "sites": [["Sr", "1a", 0, 0, 0], ["Pt", "1d", "1/3", "2/3", 0.5], ["Os", "1f", "2/3", "1/3", 0.5], ["O", "6l", 0.3809, 0.0105, 0.2992]], "relaxed_in": "r²SCAN", "starting_structure": "a calculated one from the Alexandria database"}, "values": {"band_gap_eV": 1.18, "gap_type": "indirect", "valence_top_at": "M", "conduction_bottom_at": "A", "least_direct_gap_eV": 1.43, "least_direct_gap_at": "M", "band_gap_with_spin_orbit_eV": null}, "ground_state": {"method": "r²SCAN", "program": "dft", "energy_above_hull_meV_per_atom": 25, "band_gap_eV": 0.13, "band_gap_with_spin_orbit_eV": 0.08, "magnetic_order": "ferromagnetic", "kind_of_order_is_decided_in_this_method": false}, "notes_on_the_results": {"notes": ["Both edges belong to the majority spin.", "HSE06 can hold up moments and open a false gap in a compound of a 4d or 5d metal that is really a metal, as many ruthenates and molybdates are.", "The remaining notes are on the crystal's structure and ground state.", "The magnetic order is undecided, since the lowest states are too close to rank with confidence.", "A distortion to a lower symmetry strains the crystal by up to 0.9% and shifts atoms by up to 0.05 Å, which is averaged out in the structure that is given."]}, "run_times": {"this_property": ["HSE06 single point with band energies (9 atoms, 4×4×4 k-mesh, bands at 7 k-points, spin-polarised): 24 s on 16 vCPUs (AMD EPYC)."]}}